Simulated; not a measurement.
{"formula": "TiWZn", "space_group": "P4/nmm", "property": "optical response and colour of a metal", "method": {"name": "r²SCAN", "program": "dft", "known_error": "In our tests on 21 metals, its reflectance near 633 nm missed the measured one by 4 percentage points in the median, but by 19 to 28 in copper, TiN and AuAl₂, and in an earlier test by 38 in VN."}, "notes": ["The spectrum is that of independent particles, without local fields or spin–orbit coupling. The free electrons' damping isn't calculated, but taken as 0.1 eV. The transitions between bands are smeared by 0.1 eV, and their lifetimes, which would smooth peaks and dips, are left out.", "A reflectance is a flat surface's at normal incidence, and the colour is that of its mirror reflection in daylight. They and ε are means over polarisations. The film is free-standing and has that mean ε, and the sunlight is AM1.5G. The sphere is far smaller than the wavelength, and a value for a range is a mean over photon energy. The dip is the lowest clear local minimum from 390 to 750 nm, and its place is only rough.", "The lowest plasmon is taken as the first energy at which ε₁ rises through zero with an ε₂ under 2, or under 5 if that zero is sharp. The strongest peak of energy loss can lie far higher. Over 8 eV ε₁ often grazes zero, so the plasmon can be many eV wide, and another zero could have counted. Its energy hasn't been tested against measurement."], "structure": {"origin_choice": 2, "cell": {"a": 3.138, "c": 9.548}, "sites": [["Ti", "2c", 0.25, 0.25, 0.2458], ["W", "2c", 0.25, 0.25, 0.9192], ["Zn", "2c", 0.25, 0.25, 0.572]], "relaxed_in": "r²SCAN", "starting_structure": "a calculated one from the Alexandria database"}, "values": {"unscreened_plasma_energy_of_free_electrons_eV": 2.54, "least_unscreened_plasma_energy_over_polarisations_eV": 1.46, "polarisation_of_plasmon_and_onset": "across c", "lowest_plasmon_eV": 14.97, "interband_onset_eV": null, "reflectance_percent": {"450 nm": 58, "550 nm": 56, "633 nm": 60, "650 nm": 61}, "permittivity_at_633_nm": {"ε1": 1.5, "ε2": 33}, "dip_in_reflectance": {"wavelength_nm": 560, "reflectance_percent": 56}, "interband_ε2": {"0.5 eV": 48, "0.75 eV": 43, "1 eV": 42, "1.25 eV": 39, "1.5 eV": 41, "2 eV": 31, "3 eV": 23, "5 eV": 13}, "colour_CIELAB": {"L*": 81, "a*": 1, "b*": -2, "C*": 2}, "sunlight_absorbed_by_an_opaque_piece_percent": 40, "daylight_through_a_10_nm_film_percent": 14, "width_of_hyperbolic_range_eV": 0.0, "absorption_of_a_small_sphere_in_water_um2_per_um3": {"400 to 700 nm": 9.5, "700 to 1350 nm": 2.9}, "mean_interband_ε2_from_800_to_2500_nm": 42}, "ground_state": {"method": "r²SCAN", "program": "dft", "energy_above_hull_meV_per_atom": 135, "magnetic_order": "none"}, "notes_on_the_results": {"notes": ["The free electrons' plasma energy is 2.54 eV (2.9 across c and 1.5 along c). The plasmon is given for light polarised across c, where the crystal conducts best. That polarisation's ε₁ first rises through zero at 0.40 eV, but with an ε₂ of 60 that is too damped to count as a plasmon. The lowest zero that is sharp, or has little loss, is the plasmon at 14.97 eV.", "For light polarised across c, the ε₂ of the transitions between bands is already over 1 at 0.3 eV, the lowest energy that is looked at, so no onset is given. A clear window, in which it stays under 1 just above the plasmon, is looked for only where the plasmon lies under 5 eV.", "At 633 nm, by axis, ε is 0.17 + 39i across c and 4.2 + 22i along c. Depending on the polarisation, it reflects 64% across c and 52% along c, a contrast of 11 points by the unrounded values.", "The absorption of a small sphere of it in water has no strong, clear peak between 0.5 and 5 eV, but rises to 41 μm² per μm³ by 5 eV. The sphere's plasmon needs ε₁ near −3.5 and a small ε₂.", "From 3.07 eV to 3.64 eV, ε₁ is negative for one polarisation and positive for another, and that is the widest of several such stretches. But to count as hyperbolic it has to be larger in size than ε₂ in both, and no such range is 0.05 eV wide. Within that stretch it comes nearest at 3.44 eV, where ε is −4.2 + 16i across c and 2.9 + 18i along c."]}, "run_times": {"this_property": ["r²SCAN single point with independent-particle optics (6 atoms, 588 k-points, 147-point k-mesh for the optics, 88 bands, k·p interpolation between the k-points): 57 s on 4 vCPUs (Intel Xeon)."]}}